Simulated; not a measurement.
{"formula": "LuPtBi", "space_group": "F-43m", "property": "relaxed structure and ground state", "method": {"name": "RPBE", "program": "dft", "in_general": "The crystal is relaxed with density functional theory in a plane-wave PAW code, using RPBE, a GGA functional, with spin. DFT starts from a learned potential's guess (PET-MAD or PET-OMat) where that lies near the starting structure, and from the starting structure too where the guess goes far. A few collinear magnetic orders are tried wherever a moment survives, and the relaxation keeps the starting symmetry unless such an order lowers it. All this is at 0 K, for perfectly ordered crystals, without zero-point energy, spin–orbit coupling, a Hubbard U or long-range dispersion forces."}, "structure": {"cell": {"a": 6.737}, "sites": [["Lu", "4a", 0, 0, 0], ["Pt", "4c", 0.25, 0.25, 0.25], ["Bi", "4b", 0.5, 0.5, 0.5]], "relaxed_in": "RPBE", "starting_structure": "a calculated one from the Materials Project", "before_relaxation": {"space_group": "F-43m", "cell": {"a": 6.612}, "sites": [["Lu", "4a", 0, 0, 0], ["Pt", "4c", 0.25, 0.25, 0.25], ["Bi", "4b", 0.5, 0.5, 0.5]]}}, "values": {"volume_Å3_per_atom": 25.48, "density_g_per_cm3": 12.58, "formation_energy_eV_per_atom": -0.949, "band_gap_eV": 0.0, "magnetic_order": "none"}, "notes_on_the_results": {"notes": ["Relaxed LuPtBi: space group F-43m, 3 atoms in the primitive cell, 25.48 Å³ per atom, 12.58 g/cm³", "Neighbours: Lu has 4 Pt at 2.92 Å and 6 Bi at 3.37 Å. Pt has 4 Bi at 2.92 Å and 4 Lu at 2.92 Å. Bi has 4 Pt at 2.92 Å and 6 Lu at 3.37 Å.", "Formation energy: −0.949 eV per atom, from hcp Lu (space group P6_3/mmc), fcc Pt (space group Fm-3m) and rhombohedral Bi (space group R-3m).", "Magnetism: no moments. No lower state came from starting with parallel spins.", "Band gap (RPBE): none, as the valence and conduction bands overlap, by at least 0.28 eV. The density of states at the Fermi level, averaged over about 0.1 eV, is 0.07 per eV per atom."]}, "run_times": {"this_calculation": ["RPBE single point, 4 runs (3 atoms): from 4 s to 7 s (both of those: 432 k-points, spin-polarised, light settings) on 4 vCPUs (AMD EPYC), summing to 21 s.", "RPBE relaxation, 2 runs (3 atoms): 6 s (8×8×8 k-mesh, 4 steps) and 11 s (14×14×14 k-mesh, 3 steps) on 4 vCPUs (AMD EPYC).", "RPBE single point with band energies, 4 runs (3 atoms, 8×8×8 k-mesh): from 5 s (bands at 9 k-points) to 13 s (bands at 299 k-points) on 4 vCPUs (AMD EPYC), summing to 30 s.", "Together these used 4.5 vCPU-minutes."]}}